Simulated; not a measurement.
{"material": "amorphous SiO₂/largely crystalline HfO₂ with an oxide layer of 75% Po and 25% In", "family": "dipole layers between amorphous silica and largely crystalline hafnia", "design": {"dopant": "Po", "codopant": "In", "share": 25}, "added_cations_1e14_per_cm2": {"In": 1.81, "Po": 5.44}, "method": "Learned potentials made this structure. NEP89 quenched the two films, and PET-MAD relaxed them, and then, with every mass set to 25 u, melted the middle of the stack at 5000 K, held it at 3200 K for 4.5 ps, cooled it to 1400 K in 9 ps and then to 100 K, and relaxed it. r²SCAN at 500 eV (PAW, Γ point, dipole correction) then relaxed it for up to 12 steps, towards 0.12 eV/Å. Atoms tagged 0 stayed where the potentials put them, and those tagged 2 moved as one body. The undoped stacks' and crystalline oxides' values were calculated beforehand in the DFT code, with the same PAW files. A threshold shift is the vacuum step of a blank, which is the same stack with a layer of HfO₂, less this stack's.", "check_against_measurements": "This method missed its check: for six elements, differences between mean shifts were 0.32 V off, where 0.25 was allowed and predicting no change gives 0.44. That supports a large change's direction, and not its size. The other quantities are unchecked. No measured shift was compared for In. No measured shift was compared for Po.", "limits": "There is no silicon channel, gate metal or fixed charge, and the layer was put at the interface by hand. The potentials have no explicit long-range electrostatics. PET-MAD's energies favour large dipoles more than r²SCAN's do, so it probably exaggerates differences between layers. The slab's free faces can set its gap. The melt's height is fixed by an assumed volume for each oxide, which the added thickness mostly repeats.", "note": "This is one small glass. Its step scatters from glass to glass by 0.6 to 1.2 V, depending on the layer, so only the mean of many is a prediction. A state's shares are as the DFT code divides it among the atoms, and another division would give other shares.", "zero_of_the_shifts": "The blank only adds HfO₂ to HfO₂, which should shift nothing, yet its vacuum step lies 0.26 ± 0.05 V from that of the stack with no layer, for an unknown cause. So the zero of these shifts is unsure by about that much, and those from the blank were mostly more negative than the measured ones.", "threshold_shift_of_all_cells_V": {"mean": -0.716, "standard_error": 0.068, "cells": 125, "mean_from_the_stack_with_no_layer": -0.455}, "r2SCAN": {"vacuum_step_hafnia_less_silica_eV": -0.562, "slab_gap_eV": 2.421, "highest_filled_state_shares": {"O": 0.94, "Si": 0.0, "Hf": 0.06, "In": 0.0, "Po": 0.0}, "lowest_empty_state_shares": {"O": 0.49, "Si": 0.0, "Hf": 0.04, "In": 0.02, "Po": 0.44}, "threshold_shift_V": -1.06, "largest_force_left_eV_per_angstrom": 0.845, "dopants": {"In": {"effective_coordination_number": 4.6, "oxygen_bond_angstrom": 2.114, "share_of_its_oxygens_on_Si": 0.22, "share_of_its_oxygens_on_Hf": 0.44}, "Po": {"effective_coordination_number": 3.91, "oxygen_bond_angstrom": 2.112, "share_of_its_oxygens_on_Si": 0.23, "share_of_its_oxygens_on_Hf": 0.59}}, "Si_O_Si_bridges": 44, "oxygens_on_one_Si": 8, "O_O_bonds": 0}, "structure_from_the_learned_potentials": {"cell_angstrom": [10.5, 10.5, 29.0], "elements": "O Si O Si O O O Si Si Si Si O O O O O O O Si O O O O O O O O Si Si O O O Si Si Si Si O O O O O Si O Si Si O O Si O O O Si Si Si O O Si O O O O O O O O O O Si Si O O Si O O O O Hf O Hf O Hf O O O O O O O Hf O O O O Hf O Hf Hf Hf Hf Hf O O O O O O O O Hf Hf O O O O O O O O Hf Hf O O Hf O Hf O O Hf O Hf O Hf O O Hf O Hf O Hf Hf O Hf O O In Po Po O O O In O Po O Po O Po O Po O O O O O O O O", "tags": "11100011011101111000110011011101001011001111000111100000000100000100000112211211111112122112122122112222121111211122211212222222211211212212112211111111111111111111111", "positions_angstrom": [[0.699, 5.604, 11.387], [0.533, 0.975, 16.922], [6.725, 2.462, 9.726], [8.991, 2.382, 6.119], [5.299, 9.043, 7.018], [9.316, 6.219, 5.033], [3.189, 1.04, 12.85], [9.492, 1.667, 10.919], [4.609, 7.704, 7.601], [1.61, 6.87, 11.841], [6.724, 2.548, 11.345], [3.189, 1.929, 10.328], [9.418, 9.768, 7.38], [0.385, 5.937, 16.554], [7.143, 5.517, 9.649], [2.866, 6.969, 10.838], [4.212, 5.215, 9.38], [3.86, 3.095, 7.906], [1.38, 1.75, 6.478], [6.755, 5.609, 5.025], [5.414, 1.797, 11.921], [4.684, 7.76, 9.203], [10.026, 8.776, 5.032], [5.055, 3.831, 5.766], [6.594, 4.077, 11.807], [8.025, 6.493, 16.436], [8.08, 2.36, 7.473], [4.29, 6.586, 10.232], [0.383, 4.549, 10.16], [3.564, 3.714, 12.228], [10.437, 7.407, 7.231], [8.085, 9.097, 16.549], [5.292, 5.45, 5.699], [2.692, 6.386, 6.05], [2.667, 0.89, 9.2], [8.342, 5.941, 8.659], [5.389, 6.379, 11.394], [9.729, 5.332, 9.316], [0.071, 2.704, 6.391], [8.96, 0.892, 5.414], [1.766, 4.264, 9.351], [3.762, 2.146, 11.847], [10.307, 3.079, 10.716], [0.589, 9.595, 10.715], [9.948, 10.167, 5.882], [8.339, 5.241, 7.218], [8.464, 3.611, 5.2], [7.571, 1.512, 8.722], [10.353, 0.368, 11.485], [1.855, 10.206, 9.954], [1.379, 8.328, 16.0], [4.161, 2.634, 6.384], [5.199, 0.071, 7.533], [8.218, 5.172, 5.599], [0.951, 0.298, 5.88], [2.693, 2.35, 5.712], [10.4, 7.28, 5.6], [2.547, 5.174, 7.143], [3.906, 0.121, 8.511], [10.202, 8.776, 9.653], [8.208, 7.57, 8.5], [5.4, 6.366, 7.066], [3.919, 6.022, 5.016], [6.625, 0.3, 8.241], [1.715, 1.569, 8.041], [8.165, 1.923, 11.866], [4.995, 1.237, 6.407], [9.597, 8.398, 8.23], [3.162, 4.442, 8.471], [3.12, 7.67, 6.944], [1.366, 6.71, 5.198], [6.812, 5.576, 11.235], [9.688, 8.438, 14.492], [1.88, 9.713, 23.98], [1.881, 6.216, 23.984], [5.438, 2.748, 20.431], [4.561, 4.417, 19.66], [1.878, 2.713, 23.98], [1.311, 6.144, 18.538], [4.642, 10.132, 17.936], [4.56, 1.03, 19.709], [4.583, 7.806, 16.103], [3.072, 9.952, 20.048], [2.913, 4.907, 18.679], [4.204, 5.1, 16.042], [4.285, 4.466, 21.971], [4.709, 2.577, 18.072], [9.535, 4.471, 21.97], [3.031, 7.964, 23.556], [2.891, 2.092, 19.72], [2.889, 7.682, 18.487], [9.538, 7.963, 21.971], [8.133, 2.824, 20.429], [3.028, 0.964, 23.553], [6.806, 0.966, 22.167], [9.11, 4.448, 19.851], [0.445, 9.714, 22.451], [5.696, 6.215, 22.455], [9.337, 7.966, 19.922], [4.413, 8.176, 19.808], [9.532, 0.97, 21.968], [1.56, 4.466, 22.166], [9.571, 9.718, 23.919], [9.569, 2.718, 23.92], [5.06, 6.268, 20.329], [9.573, 6.215, 23.926], [5.91, 4.841, 18.1], [8.311, 6.272, 19.788], [5.87, 6.395, 16.733], [9.768, 7.616, 16.398], [6.81, 4.467, 22.165], [2.242, 4.084, 14.69], [0.209, 2.245, 20.312], [0.028, 0.192, 15.571], [4.281, 0.965, 21.97], [7.132, 6.215, 23.984], [4.322, 9.716, 23.928], [8.18, 9.57, 19.439], [6.712, 9.737, 18.015], [8.277, 0.966, 23.552], [0.142, 9.795, 20.391], [4.322, 6.213, 23.924], [8.281, 7.964, 23.555], [1.565, 7.965, 22.164], [3.028, 4.463, 23.554], [7.129, 2.717, 23.982], [6.812, 7.964, 22.166], [5.692, 2.716, 22.454], [7.131, 9.714, 23.981], [8.924, 1.133, 19.933], [5.957, 7.837, 18.322], [5.693, 9.714, 22.455], [6.254, 5.754, 14.694], [5.647, 9.74, 20.306], [0.442, 2.716, 22.451], [0.44, 6.41, 20.337], [8.279, 4.466, 23.554], [1.556, 0.965, 22.164], [1.514, 0.685, 19.65], [0.444, 6.216, 22.455], [6.937, 1.233, 18.672], [3.264, 8.995, 16.917], [4.287, 7.971, 21.973], [4.319, 2.715, 23.923], [9.96, 4.049, 16.61], [3.682, 5.162, 13.821], [1.164, 9.433, 14.331], [4.546, 2.471, 15.262], [0.174, 4.479, 18.618], [3.066, 10.062, 15.174], [4.621, 0.624, 14.297], [8.656, 3.92, 14.949], [3.139, 3.345, 16.497], [8.912, 1.071, 9.524], [6.615, 2.794, 17.228], [0.942, 8.401, 11.799], [7.934, 10.292, 14.843], [9.996, 0.922, 18.161], [8.202, 5.785, 14.256], [6.612, 0.62, 16.191], [1.855, 0.277, 17.594], [8.417, 3.593, 17.973], [2.13, 6.684, 13.364], [7.959, 6.224, 12.133], [6.23, 9.889, 13.824], [0.807, 2.49, 16.435], [10.419, 7.893, 18.244]]}, "structure_after_r2SCAN": {"cell_angstrom": [10.5, 10.5, 29.0], "elements": "O Si O Si O O O Si Si Si Si O O O O O O O Si O O O O O O O O Si Si O O O Si Si Si Si O O O O O Si O Si Si O O Si O O O Si Si Si O O Si O O O O O O O O O O Si Si O O Si O O O O Hf O Hf O Hf O O O O O O O Hf O O O O Hf O Hf Hf Hf Hf Hf O O O O O O O O Hf Hf O O O O O O O O Hf Hf O O Hf O Hf O O Hf O Hf O Hf O O Hf O Hf O Hf Hf O Hf O O In Po Po O O O In O Po O Po O Po O Po O O O O O O O O", "tags": "11100011011101111000110011011101001011001111000111100000000100000100000112211211111112122112122122112222121111211122211212222222211211212212112211111111111111111111111", "positions_angstrom": [[0.689, 5.633, 11.378], [0.332, 1.471, 17.095], [6.739, 2.482, 9.719], [8.991, 2.382, 6.119], [5.299, 9.043, 7.018], [9.316, 6.219, 5.033], [3.196, 1.164, 12.945], [9.493, 1.672, 10.918], [4.609, 7.704, 7.601], [1.646, 6.88, 11.816], [6.726, 2.584, 11.336], [3.152, 1.889, 10.338], [9.418, 9.768, 7.38], [0.292, 6.331, 16.53], [7.151, 5.547, 9.675], [2.81, 7.0, 10.704], [4.224, 5.222, 9.354], [3.86, 3.095, 7.906], [1.38, 1.75, 6.478], [6.755, 5.609, 5.025], [5.391, 1.874, 11.898], [4.719, 7.766, 9.198], [10.026, 8.776, 5.032], [5.055, 3.831, 5.766], [6.632, 4.11, 11.821], [7.946, 6.909, 16.432], [8.08, 2.36, 7.473], [4.269, 6.594, 10.208], [0.387, 4.56, 10.165], [3.48, 3.76, 12.136], [10.437, 7.407, 7.231], [8.038, 9.495, 16.622], [5.292, 5.45, 5.699], [2.692, 6.386, 6.05], [2.652, 0.865, 9.197], [8.342, 5.941, 8.659], [5.33, 6.366, 11.399], [9.729, 5.326, 9.309], [0.071, 2.704, 6.391], [8.96, 0.892, 5.414], [1.771, 4.266, 9.357], [3.736, 2.189, 11.834], [10.309, 3.084, 10.714], [0.587, 9.57, 10.738], [9.948, 10.167, 5.882], [8.339, 5.241, 7.218], [8.464, 3.611, 5.2], [7.572, 1.513, 8.722], [10.355, 0.369, 11.487], [1.835, 10.177, 9.94], [1.328, 8.78, 16.041], [4.161, 2.634, 6.384], [5.199, 0.071, 7.533], [8.218, 5.172, 5.599], [0.951, 0.298, 5.88], [2.693, 2.35, 5.712], [10.4, 7.28, 5.6], [2.547, 5.174, 7.143], [3.906, 0.121, 8.511], [10.201, 8.75, 9.668], [8.208, 7.57, 8.5], [5.4, 6.366, 7.066], [3.919, 6.022, 5.016], [6.625, 0.3, 8.241], [1.715, 1.569, 8.041], [8.16, 1.934, 11.861], [4.995, 1.237, 6.407], [9.597, 8.398, 8.23], [3.162, 4.442, 8.471], [3.12, 7.67, 6.944], [1.366, 6.71, 5.198], [6.795, 5.624, 11.26], [9.666, 8.981, 14.565], [1.893, 10.106, 24.063], [1.894, 6.608, 24.067], [5.484, 3.191, 20.496], [4.425, 4.754, 19.754], [1.891, 3.105, 24.063], [1.251, 6.564, 18.591], [4.586, 10.535, 18.018], [4.657, 1.434, 19.801], [4.485, 8.259, 16.152], [3.128, 10.348, 20.176], [2.806, 5.263, 18.668], [3.99, 5.568, 16.073], [4.298, 4.858, 22.054], [4.634, 2.954, 18.131], [9.548, 4.863, 22.052], [3.044, 8.356, 23.639], [2.987, 2.564, 19.904], [2.842, 8.08, 18.587], [9.551, 8.356, 22.054], [8.13, 3.163, 20.51], [3.04, 1.356, 23.636], [6.819, 1.358, 22.25], [9.004, 4.851, 19.971], [0.458, 10.106, 22.534], [5.709, 6.607, 22.538], [9.354, 8.37, 20.013], [4.395, 8.539, 19.903], [9.544, 1.362, 22.051], [1.573, 4.858, 22.249], [9.584, 10.11, 24.002], [9.582, 3.11, 24.003], [4.958, 6.617, 20.386], [9.586, 6.608, 24.009], [5.717, 5.244, 18.112], [8.282, 6.708, 19.958], [5.718, 6.777, 16.757], [9.711, 8.036, 16.428], [6.823, 4.859, 22.248], [2.171, 4.196, 14.712], [0.209, 2.601, 20.316], [0.03, 0.775, 15.602], [4.294, 1.357, 22.053], [7.145, 6.607, 24.066], [4.335, 10.108, 24.011], [8.155, 9.923, 19.525], [6.678, 10.097, 18.125], [8.29, 1.358, 23.635], [0.13, 10.234, 20.433], [4.335, 6.605, 24.007], [8.294, 8.357, 23.637], [1.578, 8.357, 22.247], [3.04, 4.855, 23.637], [7.142, 3.11, 24.064], [6.825, 8.356, 22.249], [5.705, 3.109, 22.537], [7.144, 10.106, 24.064], [8.908, 1.477, 20.0], [5.886, 8.219, 18.358], [5.706, 10.106, 22.538], [6.166, 6.03, 14.768], [5.668, 10.098, 20.363], [0.455, 3.108, 22.534], [0.49, 6.878, 20.408], [8.292, 4.858, 23.637], [1.569, 1.357, 22.247], [1.635, 1.129, 19.914], [0.457, 6.608, 22.538], [6.774, 1.596, 18.81], [3.208, 9.404, 17.041], [4.3, 8.363, 22.056], [4.332, 3.107, 24.006], [9.815, 4.481, 16.758], [3.694, 5.098, 13.79], [1.122, 10.004, 14.472], [4.573, 3.0, 15.255], [0.043, 4.96, 18.72], [2.939, 10.689, 15.44], [4.618, 1.023, 14.499], [8.524, 4.248, 15.082], [3.073, 3.771, 16.589], [8.909, 1.07, 9.527], [6.541, 3.185, 17.345], [0.977, 8.416, 11.851], [7.87, 10.72, 14.961], [9.462, 1.435, 17.979], [8.112, 6.092, 14.35], [6.529, 1.021, 16.276], [1.568, 0.72, 17.866], [8.218, 4.167, 18.102], [2.311, 6.599, 13.258], [7.865, 6.336, 12.193], [6.198, 10.229, 13.98], [0.745, 2.992, 16.714], [10.354, 8.272, 18.269]]}, "run_times": ["melt and quench of 2 cells with the learned potential PET-MAD, 64 runs (167 atoms): 2,156 to 4,934 s each on 4 vCPUs (AMD EPYC, Intel Xeon).", "r²SCAN relaxation, 125 runs (167 atoms): 555 to 2,486 s each on 16 vCPUs (AMD EPYC, Intel Xeon).", "HSE06 single point, 4 runs (167 atoms): 668 to 1,699 s each on 16 vCPUs (AMD EPYC, Intel Xeon)."]}